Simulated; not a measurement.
{"formula": "K2GeAs2", "space_group": "Ibam", "property": "lattice thermal conductivity", "of": {"temperature_K": 300}, "method": {"name": "the phonons' Boltzmann equation with three-phonon, four-phonon and isotope scattering, and wave-like tunnelling between branches, on forces from r²SCAN+rVV10", "program": "The DFT code, phono3py 4.13 and FourPhonon 1.3, with our own scripts for the force constants", "known_error": "In our test of r²SCAN near 300 K on 44 crystals that are bonded in three dimensions, it lay typically 13% above single crystals' measured values and 50% above polycrystals', and one in ten was off by a factor of 2."}, "notes": ["The conductivity is a mean over directions, for the perfect lattice as it is at 0 K, whether or not that survives to this temperature.", "The force constants were fitted to the forces in 128 randomly displaced supercells, with Born charges found by perturbation theory with r²SCAN.", "The strongest bonds set the cubic forces' share, which says little of a loosely held atom.", "The carriers' medians are weighted by the heat that each mode carries, and that of the free path needn't be the product of the other two. These medians follow whichever modes still carry the heat, so more scattering can raise them.", "The carriers' speed along a direction is only its part that way, and the figures that name no direction are of the mean.", "Branches are counted from the lowest at each wavevector.", "The phonons' mesh has 990 wavevectors, and a listed mode's share of the heat is that of all its equivalent wavevectors together. The modes nearest Γ also stand for the longer waves that the mesh misses, so their shares, and those of the lowest frequencies, depend on the mesh.", "Tunnelling between branches is in the conductivity, and is left out of the shares of the heat and of the medians.", "Wavevectors q are in the reciprocal axes of the conventional cell. After ≡ comes the shortest equivalent one."], "caution": "The crystal's structure or ground state is in some doubt; see the notes after the results.", "structure": {"cell": {"a": 6.957, "b": 13.291, "c": 6.528}, "sites": [["K", "8j", 0.1662, 0.3575, 0], ["Ge", "4a", 0, 0, 0.25], ["As", "8j", 0.1736, 0.1039, 0]], "relaxed_in": "r²SCAN+rVV10", "starting_structure": "a measured one from the Crystallography Open Database"}, "values": {"conductivity_W_per_m_K": 1.5, "conductivity_by_axis_W_per_m_K": {"a": 1.1, "b": 0.87, "c": 2.5}, "isotopically_pure_conductivity_W_per_m_K": 1.5, "conductivity_in_100_nm_grains_W_per_m_K": 1.2, "conductivity_by_axis_within_one_100_nm_grain_W_per_m_K": {"a": 0.83, "b": 0.66, "c": 2.0}, "frequency_below_which_heat_is_carried_in_100_nm_grains_cm-1": {"50%": 44, "90%": 166}, "percent_of_heat_by_the_lowest_three_branches_in_100_nm_grains": 68, "lattice_thermal_diffusivity_mm2_per_s": 1.1, "isochoric_heat_capacity_MJ_per_m3_K": 1.32, "heat_carriers": {"median_free_path_nm": 17, "median_speed_km_per_s": 2.0, "median_lifetime_ps": 6.6, "percent_of_heat_capacity_that_carries_half_the_heat": 1.3}, "heat_carriers_along_the_best_direction": {"median_speed_km_per_s": 2.2, "median_lifetime_ps": 6.2, "percent_of_heat_capacity_that_carries_half_the_heat": 0.88}, "heat_carriers_along_the_worst_direction": {"median_speed_km_per_s": 1.3, "median_lifetime_ps": 7.9, "percent_of_heat_capacity_that_carries_half_the_heat": 0.32}, "frequency_below_which_heat_is_carried_cm-1": {"50%": 37, "90%": 143}, "percent_of_heat_by_frequency_cm-1": {"0 to 25": 31, "25 to 50": 38, "50 to 75": 11, "75 to 100": 5, "100 to 125": 5, "125 to 150": 1, "150 to 175": 2, "175 to 200": 1, "200 to 225": 0, "225 to 250": 4, "over 250": 2}, "percent_of_heat_by_branch": {"1": 22, "2": 28, "3": 24, "4": 3, "5": 1, "6": 1, "7 to 30": 21}, "modes_that_carry_the_most_heat": [{"branch": 3, "at": "q = (0, 1/5, 1/11)", "equivalent_wavevectors": 4, "frequency_cm-1": 22, "speed_km_per_s": 4.0, "lifetime_ps": 26, "percent_of_heat": 2.6}, {"branch": 2, "at": "q = (0, 1/5, 0)", "equivalent_wavevectors": 2, "frequency_cm-1": 9, "speed_km_per_s": 1.7, "lifetime_ps": 210, "percent_of_heat": 2.2}, {"branch": 3, "at": "q = (1/9, 0, 1/11)", "equivalent_wavevectors": 4, "frequency_cm-1": 25, "speed_km_per_s": 3.8, "lifetime_ps": 22, "percent_of_heat": 2.0}, {"branch": 3, "at": "q = (0, 0, 1/11)", "equivalent_wavevectors": 2, "frequency_cm-1": 21, "speed_km_per_s": 4.6, "lifetime_ps": 28, "percent_of_heat": 2.0}, {"branch": 3, "at": "q = (1/9, 1/5, 1/11)", "equivalent_wavevectors": 8, "frequency_cm-1": 28, "speed_km_per_s": 3.1, "lifetime_ps": 17, "percent_of_heat": 1.9}, {"branch": 2, "at": "q = (1/9, 0, 0)", "equivalent_wavevectors": 2, "frequency_cm-1": 10, "speed_km_per_s": 1.8, "lifetime_ps": 140, "percent_of_heat": 1.8}, {"branch": 2, "at": "q = (1/9, 1/5, 1/11)", "equivalent_wavevectors": 8, "frequency_cm-1": 22, "speed_km_per_s": 2.6, "lifetime_ps": 16, "percent_of_heat": 1.2}, {"branch": 2, "at": "q = (0, 2/5, 1/11)", "equivalent_wavevectors": 4, "frequency_cm-1": 23, "speed_km_per_s": 4.1, "lifetime_ps": 15, "percent_of_heat": 1.2}], "heat_capacity_weighted_anharmonic_linewidth_percent_of_frequency": 3.0, "cubic_forces_at_classical_thermal_displacements_percent_of_harmonic": 22, "four_phonon_percent_of_heat_carrying_phonons_scattering": 12, "tunnelling_percent_of_conductivity": 7}, "ground_state": {"method": "r²SCAN+rVV10", "program": "dft", "energy_above_hull_meV_per_atom": 0, "magnetic_order": "none"}, "notes_on_the_results": {"notes": ["The conductivity would be 15% higher without four-phonon scattering, and 1% lower in the relaxation-time approximation.", "Our own correction for the longest sound waves, which phono3py's mesh samples poorly, gives 9% of the conductivity.", "The grains' walls are taken to scatter every phonon. The conductivity in grains includes 0.11 W/(m K) of tunnelling, which was calculated again with the walls' scattering added to the modes' widths. The values by axis within one grain include tunnelling.", "Tunnelling isn't calculated again for the mean values without four-phonon scattering and with one isotope of each element, but is held at 0.11 W/(m K).", "By the fitted force constants, the lowest optical mode at Γ is 67 cm⁻¹, with 93% of its kinetic energy on As; and the lowest mode of the waves that double the cell, at the zone-boundary point q = (0, 0, 1) ≡ (0, 1, 0), is 16 cm⁻¹, moving the atoms mostly along c, with 53% of its kinetic energy on As, 26% on Ge and 21% on K. Under 40 cm⁻¹ the fit can be off by tens of cm⁻¹, and can hide a weak instability. A mode can be low because its atoms are heavy, so these shares needn't show which atom is held most loosely.", "A separate calculation of its harmonic spectrum, by frozen waves, found no imaginary mode at its own wavevectors.", "The remaining notes are on the crystal's structure and ground state.", "At its size, the gap in r²SCAN+rVV10 is typically 20 to 40% too narrow, by our tests, and can be under half the real one."]}, "run_times": {"this_property": ["Drawing of randomly displaced supercells: 2 s on 4 vCPUs (AMD EPYC).", "r²SCAN+rVV10 single point, 120 runs: from 4 s (40 atoms, 4 k-points) to 21 s (50 atoms, 9 k-points) on 16 vCPUs (AMD EPYC), summing to 25 min.", "r²SCAN+rVV10 single point, 12 runs (30 atoms, 6 k-points): 20 to 26 s each on 4 vCPUs (AMD EPYC), summing to 4.9 min.", "r²SCAN DFPT permittivity and Born charges with their ground state (10 atoms, 75 k-points, further k-points of its own for the field's response): 34 s on 4 vCPUs (Intel Xeon 6975P-C).", "phono3py and FourPhonon, phonon Boltzmann transport with three-phonon scattering and randomly sampled four-phonon processes, after a fit of force constants to given forces (10 atoms, 990 three-phonon q-points): 3.9 min on 16 vCPUs (AMD EPYC).", "Together these used 8.0 vCPU-hours."]}}